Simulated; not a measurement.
{"formula": "CaLaAgS3", "space_group": "Pnma", "property": "orbital make-up of the electronic states", "method": {"name": "r²SCAN, with Löwdin's projections of the states", "program": "our DFT code", "known_error": "In our tests on 61 crystals, our DFT code and VASP agreed within 0.05 eV on a centre and 1 point on a share nine times in ten, but another choice of orbitals often changes a share by 10 to 60% of itself, and typically moves a centre by 0.1 eV, or by 0.3 for an early metal's d and 0.7 for a metal's p."}, "notes": ["Our DFT code projects the states on free atoms' orbitals, made orthogonal by Löwdin's method, and our own script averages over energy, so counts and shares are approximate.", "A shell's centre is the mean energy of the middle 80% of its filled states, over all its element's atoms, and its marks are the means around their 10% and 90% points. Its count includes its share of the bonds, so a formally empty shell has one too.", "Energies are from the valence-band top, and states are counted down to −12 eV, or −17 for La 5d and S 3p. A shell may have gaps between its marks, so its centre is a mean and needn't be a level. Weight in a distant band can pull a mark far out, and the centre too.", "The shares of the highest filled and the lowest empty state are means over any states that are degenerate with them. Those within 0.3 eV can differ, since a flatter band nearby can outweigh that state.", "The rest of the states lies in shells that aren't named, such as most elements' outer s, or in no orbital, as between the atoms. Most metals' empty p shells aren't projected on, so their neighbours' counts and shares take in part of that weight.", "The empty d shell of Ca is projected on for the shares, and not for the counts.", "The d shells of Ca and La are wide enough to take in part of the neighbours' states, so their weight in the filled states can be too high.", "The f shell of La is empty in the free atom, so its count is mixed in from other states, and its weight in the filled states depends much on the projection.", "r²SCAN puts the empty f levels of La too low, so their share of the lowest empty states can be too high.", "The remaining notes are on the crystal's structure and ground state.", "r²SCAN puts Cu's and Ag's filled d levels too high, so such a compound's gap is typically 0.6 to 1.1 eV too narrow, and can close."], "structure": {"cell": {"a": 11.436, "b": 4.157, "c": 11.662}, "sites": [["Ag", "4c", 0.2478, 0.25, 0.2159], ["Ca", "4c", 0.3343, 0.25, 0.4913], ["La", "4c", 0.4871, 0.25, 0.8175], ["S", "4c", 0.0482, 0.25, 0.1326], ["S", "4c", 0.216, 0.25, 0.8312], ["S", "4c", 0.3964, 0.25, 0.0596]], "relaxed_in": "r²SCAN", "starting_structure": "a calculated one from the Open Quantum Materials Database"}, "values": {"filled_shells": {"Ag 4d": {"electrons_per_atom": 9.8, "centre_eV": -3.86, "lower_mark_eV": -4.8, "upper_mark_eV": -1.4}, "La 5d": {"electrons_per_atom": 1.8, "centre_eV": null, "lower_mark_eV": null, "upper_mark_eV": -1.1}, "La 4f": {"electrons_per_atom": 0.2, "centre_eV": -1.49, "lower_mark_eV": -3.9, "upper_mark_eV": -0.5}, "S 3p": {"electrons_per_atom": 5.0, "centre_eV": -2.4, "lower_mark_eV": -4.6, "upper_mark_eV": -0.7}}, "shares_within_0.3_eV_of_the_valence_band_top_percent": {"S 3p": 73, "Ag 4d": 16, "La 4f": 3, "La 5d": 3, "Ca 3d": 2, "the rest": 3}, "shares_within_0.3_eV_of_the_conduction_band_bottom_percent": {"La 5d": 54, "Ca 3d": 16, "La 4f": 13, "S 3p": 8, "Ag 4d": 2, "the rest": 8}, "shares_of_the_highest_filled_state_percent": {"S 3p": 78, "Ag 4d": 15, "La 4f": 2, "Ca 3d": 1, "the rest": 3}, "shares_of_the_lowest_empty_state_percent": {"La 5d": 52, "Ca 3d": 22, "S 3p": 9, "La 4f": 7, "Ag 4d": 3, "the rest": 7}}, "ground_state": {"method": "r²SCAN", "program": "our DFT code", "energy_above_hull_meV_per_atom": 92, "magnetic_order": "none"}, "notes_on_the_results": {"notes": ["Part of La 5d lies far down, among the s bands, which pull its lower mark down to −11.7 eV, and can pull its centre too, which comes out at −3.60 eV, so neither is given as a value."]}, "run_times": {"this_property": ["Our DFT code, r²SCAN single point with density of states, 2 runs (24 atoms, 54 k-points, 325-point k-mesh for the density of states): 33 to 48 s each on 16 vCPUs (AMD EPYC).", "Of these, the runs added for the analysis of the shells (methods run: r²SCAN) used 8.8 vCPU-minutes.", "Of these, the runs added for the analysis of the band edges (methods run: r²SCAN) used 13 vCPU-minutes.", "A calculation may also rest on runs that weren't added for it."]}}